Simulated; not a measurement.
{"material": "amorphous SiO₂/largely crystalline HfO₂ with an oxide layer of 75% Zr and 25% Lu", "family": "dipole layers between amorphous silica and largely crystalline hafnia", "design": {"dopant": "Zr", "codopant": "Lu", "share": 25}, "added_cations_1e14_per_cm2": {"Lu": 1.81, "Zr": 5.44}, "method": "Learned potentials made this structure. NEP89 quenched the two films, and PET-MAD relaxed them, and then, with every mass set to 25 u, melted the middle of the stack at 5000 K, held it at 3200 K for 4.5 ps, cooled it to 1400 K in 9 ps and then to 100 K, and relaxed it. r²SCAN at 500 eV (PAW, Γ point, dipole correction) then relaxed it for up to 12 steps, towards 0.12 eV/Å. Atoms tagged 0 stayed where the potentials put them, and those tagged 2 moved as one body. The undoped stacks' and crystalline oxides' values were calculated beforehand in the DFT code, with the same PAW files. A threshold shift is the vacuum step of a blank, which is the same stack with a layer of HfO₂, less this stack's.", "check_against_measurements": "This method missed its check: for six elements, differences between mean shifts were 0.32 V off, where 0.25 was allowed and predicting no change gives 0.44. That supports a large change's direction, and not its size. The other quantities are unchecked. No measured shift was compared for Lu. No measured shift was compared for Zr.", "limits": "There is no silicon channel, gate metal or fixed charge, and the layer was put at the interface by hand. The potentials have no explicit long-range electrostatics. PET-MAD's energies favour large dipoles more than r²SCAN's do, so it probably exaggerates differences between layers. The slab's free faces can set its gap. The melt's height is fixed by an assumed volume for each oxide, which the added thickness mostly repeats.", "note": "This is one small glass. Its step scatters from glass to glass by 0.6 to 1.2 V, depending on the layer, so only the mean of many is a prediction. A state's shares are as the DFT code divides it among the atoms, and another division would give other shares.", "zero_of_the_shifts": "The blank only adds HfO₂ to HfO₂, which should shift nothing, yet its vacuum step lies 0.26 ± 0.05 V from that of the stack with no layer, for an unknown cause. So the zero of these shifts is unsure by about that much, and those from the blank were mostly more negative than the measured ones. This layer's mean shift is negative from the blank and positive from the stack with no layer, so the calculation doesn't show which way it moves a threshold.", "threshold_shift_of_all_cells_V": {"mean": -0.093, "standard_error": 0.061, "cells": 127, "mean_from_the_stack_with_no_layer": 0.165}, "r2SCAN": {"vacuum_step_hafnia_less_silica_eV": -2.491, "slab_gap_eV": 3.804, "highest_filled_state_shares": {"O": 0.95, "Si": 0.03, "Hf": 0.0, "Lu": 0.01, "Zr": 0.01}, "lowest_empty_state_shares": {"O": 0.4, "Si": 0.0, "Hf": 0.6, "Lu": 0.0, "Zr": 0.0}, "threshold_shift_V": 1.215, "largest_force_left_eV_per_angstrom": 0.085, "dopants": {"Lu": {"effective_coordination_number": 6.4, "oxygen_bond_angstrom": 2.264, "share_of_its_oxygens_on_Si": 0.46, "share_of_its_oxygens_on_Hf": 0.62}, "Zr": {"effective_coordination_number": 5.16, "oxygen_bond_angstrom": 2.068, "share_of_its_oxygens_on_Si": 0.39, "share_of_its_oxygens_on_Hf": 0.57}}, "Si_O_Si_bridges": 40, "oxygens_on_one_Si": 16, "O_O_bonds": 0}, "structure_from_the_learned_potentials": {"cell_angstrom": [10.5, 10.5, 29.0], "elements": "O O O O O O Si O Si Si Si O O O O O Si Si Si O O O O O O Si Si Si O O O Si O O O O Si O O O O Si O O O O Si Si O O Si Si O O Si O O O O O Si Si Si Si O O O Si O O O Si O O Hf O O Hf Hf Hf O O O Hf O O O O Hf O O O Hf O O Hf O O O O Hf O Hf O O Hf O O O O O O Hf Hf Hf O Hf Hf O O O Hf Hf O Hf O O O Hf O Hf O O O O O O O O Hf Hf O O Hf O O O Lu O O Zr O O O Zr O O O Lu Zr Zr O O O Zr Zr O", "tags": "01000110010010111010110110011101111010000110111101110000110000011010101022221112112112212212212122211122122221112211111112221112121121212122221111111111111111111111111", "positions_angstrom": [[2.609, 7.785, 8.131], [8.445, 1.286, 13.417], [5.663, 5.964, 8.348], [4.306, 8.141, 6.183], [8.296, 1.01, 6.02], [9.022, 3.572, 12.397], [0.344, 0.61, 9.341], [8.242, 5.737, 7.343], [5.286, 4.387, 8.282], [2.576, 4.743, 11.404], [10.488, 8.053, 6.297], [6.395, 3.799, 7.273], [6.464, 2.607, 11.917], [2.153, 3.563, 5.563], [5.446, 3.796, 9.777], [1.378, 9.899, 9.042], [3.892, 5.482, 14.996], [8.825, 5.439, 5.857], [1.278, 8.306, 8.861], [3.838, 4.085, 7.62], [4.632, 0.585, 10.239], [9.62, 5.988, 11.794], [0.274, 1.742, 5.853], [10.13, 0.429, 10.782], [1.19, 0.459, 13.492], [6.728, 1.001, 6.35], [0.624, 3.317, 6.097], [1.976, 7.716, 11.576], [7.599, 7.04, 9.657], [9.068, 8.612, 12.018], [6.477, 1.127, 7.978], [5.797, 0.168, 9.144], [5.085, 6.361, 14.277], [2.729, 9.138, 11.489], [2.199, 1.904, 18.755], [6.797, 8.0, 7.367], [0.965, 3.54, 9.21], [1.538, 8.068, 5.779], [9.853, 0.628, 8.047], [2.889, 5.972, 6.108], [6.051, 10.086, 5.926], [9.807, 7.317, 12.696], [4.037, 0.412, 12.762], [4.785, 4.361, 5.203], [7.255, 3.43, 14.307], [2.218, 4.384, 9.838], [5.553, 3.93, 11.402], [4.163, 10.028, 11.43], [9.567, 6.902, 5.559], [1.229, 1.965, 9.426], [7.732, 2.71, 12.924], [5.69, 7.932, 14.332], [9.976, 4.324, 5.527], [4.895, 9.647, 8.248], [7.15, 6.618, 8.16], [6.222, 2.207, 5.366], [9.116, 6.924, 14.112], [1.029, 7.589, 10.273], [7.487, 4.775, 5.094], [0.604, 3.731, 7.651], [3.409, 4.463, 6.086], [5.507, 8.925, 6.929], [6.265, 3.812, 5.652], [10.128, 4.454, 11.607], [2.835, 6.348, 11.619], [0.049, 7.833, 7.949], [1.165, 4.322, 12.173], [2.859, 7.511, 6.548], [6.392, 5.146, 12.019], [9.984, 9.557, 5.948], [4.569, 8.998, 14.554], [9.77, 0.587, 6.44], [8.834, 3.628, 21.892], [1.841, 8.879, 21.899], [7.084, 10.292, 22.377], [3.584, 1.233, 23.906], [0.092, 4.856, 20.281], [3.579, 6.004, 18.546], [1.678, 3.544, 19.761], [5.336, 2.38, 23.48], [1.703, 4.837, 18.253], [3.65, 6.159, 16.485], [3.59, 8.924, 23.857], [0.283, 0.776, 18.511], [7.15, 7.569, 19.962], [1.837, 6.157, 22.089], [7.087, 6.483, 23.902], [5.438, 4.417, 18.029], [7.086, 5.042, 22.376], [1.837, 3.629, 21.895], [0.031, 7.568, 19.808], [5.339, 3.626, 21.893], [3.585, 10.292, 22.381], [1.766, 9.92, 18.14], [8.836, 8.877, 21.896], [5.55, 3.385, 19.757], [0.088, 6.483, 23.904], [5.335, 0.905, 22.092], [7.086, 1.234, 23.902], [7.16, 5.258, 16.125], [1.872, 7.178, 15.874], [3.638, 4.449, 20.078], [8.835, 2.38, 23.477], [3.587, 3.674, 23.851], [3.483, 7.354, 20.099], [1.838, 7.628, 23.482], [1.836, 0.906, 22.091], [0.086, 1.234, 23.904], [3.588, 6.481, 23.902], [7.369, 2.323, 19.452], [3.561, 9.957, 20.153], [10.394, 2.394, 19.651], [0.086, 10.294, 22.38], [3.586, 5.042, 22.376], [8.777, 8.758, 19.781], [7.136, 1.94, 16.67], [6.151, 3.637, 16.161], [5.313, 8.55, 19.79], [5.049, 1.764, 18.721], [6.824, 7.724, 15.513], [4.468, 3.992, 15.162], [5.337, 7.629, 23.478], [1.836, 2.38, 23.48], [0.085, 8.925, 23.855], [6.911, 0.568, 18.318], [5.228, 7.104, 18.346], [5.311, 9.788, 18.126], [8.836, 0.904, 22.089], [1.873, 8.664, 19.774], [5.334, 8.877, 21.893], [8.621, 0.905, 15.584], [6.929, 10.069, 20.206], [5.337, 6.154, 22.087], [8.959, 4.888, 18.255], [7.084, 8.925, 23.852], [6.71, 7.811, 13.065], [7.086, 3.676, 23.854], [8.713, 7.658, 17.917], [0.083, 3.676, 23.851], [0.086, 5.044, 22.377], [8.837, 7.629, 23.48], [8.837, 6.156, 22.09], [0.258, 10.054, 20.278], [8.831, 3.659, 19.812], [3.949, 3.998, 11.871], [7.718, 9.979, 16.577], [10.146, 4.023, 10.053], [7.256, 5.706, 13.871], [3.522, 0.88, 16.11], [1.99, 7.321, 18.034], [10.042, 10.464, 12.717], [10.145, 1.341, 16.684], [8.89, 10.467, 18.682], [1.957, 8.947, 15.263], [0.034, 6.192, 18.341], [0.873, 7.796, 12.818], [9.412, 9.7, 14.686], [10.476, 6.835, 16.345], [7.079, 6.131, 18.234], [3.578, 0.503, 18.035], [7.086, 8.36, 11.041], [7.057, 10.025, 9.953], [2.439, 5.856, 14.42], [5.179, 8.784, 11.3], [3.022, 10.427, 14.429], [8.72, 8.178, 15.869], [7.05, 4.782, 20.217]]}, "structure_after_r2SCAN": {"cell_angstrom": [10.5, 10.5, 29.0], "elements": "O O O O O O Si O Si Si Si O O O O O Si Si Si O O O O O O Si Si Si O O O Si O O O O Si O O O O Si O O O O Si Si O O Si Si O O Si O O O O O Si Si Si Si O O O Si O O O Si O O Hf O O Hf Hf Hf O O O Hf O O O O Hf O O O Hf O O Hf O O O O Hf O Hf O O Hf O O O O O O Hf Hf Hf O Hf Hf O O O Hf Hf O Hf O O O Hf O Hf O O O O O O O O Hf Hf O O Hf O O O Lu O O Zr O O O Zr O O O Lu Zr Zr O O O Zr Zr O", "tags": "01000110010010111010110110011101111010000110111101110000110000011010101022221112112112212212212122211122122221112211111112221112121121212122221111111111111111111111111", "positions_angstrom": [[2.609, 7.785, 8.131], [8.488, 1.213, 13.345], [5.663, 5.964, 8.348], [4.306, 8.141, 6.183], [8.296, 1.01, 6.02], [9.039, 3.546, 12.416], [0.356, 0.605, 9.326], [8.242, 5.737, 7.343], [5.286, 4.387, 8.282], [2.602, 4.683, 11.386], [10.488, 8.053, 6.297], [6.395, 3.799, 7.273], [6.497, 2.506, 11.842], [2.153, 3.563, 5.563], [5.453, 3.752, 9.753], [1.372, 9.874, 9.076], [3.916, 5.408, 14.925], [8.825, 5.439, 5.857], [1.28, 8.287, 8.864], [3.838, 4.085, 7.62], [4.649, 0.573, 10.236], [9.649, 5.933, 11.757], [0.274, 1.742, 5.853], [10.137, 0.454, 10.769], [1.261, 0.396, 13.43], [6.728, 1.001, 6.35], [0.624, 3.317, 6.097], [2.031, 7.657, 11.565], [7.622, 7.019, 9.656], [9.133, 8.567, 11.976], [6.477, 1.127, 7.978], [5.81, 0.164, 9.136], [5.124, 6.284, 14.233], [2.783, 9.083, 11.528], [2.187, 1.818, 18.683], [6.797, 8.0, 7.367], [0.984, 3.507, 9.194], [1.538, 8.068, 5.779], [9.853, 0.628, 8.047], [2.889, 5.972, 6.108], [6.051, 10.086, 5.926], [9.849, 7.259, 12.651], [4.127, 0.375, 12.752], [4.785, 4.361, 5.203], [7.243, 3.292, 14.256], [2.225, 4.364, 9.824], [5.564, 3.835, 11.372], [4.209, 9.993, 11.413], [9.567, 6.902, 5.559], [1.276, 1.935, 9.387], [7.756, 2.625, 12.859], [5.736, 7.849, 14.291], [9.976, 4.324, 5.527], [4.895, 9.647, 8.248], [7.15, 6.618, 8.16], [6.222, 2.207, 5.366], [9.145, 6.882, 14.061], [1.071, 7.552, 10.273], [7.487, 4.775, 5.094], [0.604, 3.731, 7.651], [3.409, 4.463, 6.086], [5.507, 8.925, 6.929], [6.265, 3.812, 5.652], [10.157, 4.395, 11.595], [2.884, 6.286, 11.596], [0.049, 7.833, 7.949], [1.191, 4.268, 12.164], [2.859, 7.511, 6.548], [6.412, 5.031, 12.008], [9.984, 9.557, 5.948], [4.628, 8.928, 14.514], [9.77, 0.587, 6.44], [8.832, 3.533, 21.812], [1.839, 8.784, 21.819], [7.082, 10.197, 22.297], [3.582, 1.138, 23.826], [0.09, 4.776, 20.204], [3.577, 5.922, 18.477], [1.674, 3.46, 19.671], [5.334, 2.284, 23.4], [1.695, 4.742, 18.168], [3.667, 6.066, 16.42], [3.588, 8.829, 23.777], [0.284, 0.697, 18.435], [7.154, 7.488, 19.88], [1.835, 6.062, 22.009], [7.085, 6.388, 23.821], [5.454, 4.316, 17.945], [7.084, 4.947, 22.296], [1.835, 3.534, 21.815], [0.039, 7.478, 19.742], [5.337, 3.531, 21.813], [3.583, 10.196, 22.301], [1.76, 9.827, 18.062], [8.834, 8.782, 21.815], [5.555, 3.301, 19.675], [0.086, 6.388, 23.824], [5.333, 0.81, 22.012], [7.084, 1.139, 23.822], [7.168, 5.141, 16.048], [1.892, 7.101, 15.803], [3.637, 4.368, 20.004], [8.833, 2.285, 23.397], [3.585, 3.579, 23.771], [3.48, 7.268, 20.032], [1.836, 7.533, 23.401], [1.834, 0.811, 22.011], [0.084, 1.139, 23.824], [3.586, 6.386, 23.822], [7.369, 2.244, 19.386], [3.554, 9.876, 20.082], [10.391, 2.316, 19.567], [0.084, 10.198, 22.3], [3.584, 4.947, 22.295], [8.785, 8.671, 19.699], [7.14, 1.86, 16.631], [6.143, 3.534, 16.078], [5.318, 8.461, 19.714], [5.044, 1.666, 18.687], [6.866, 7.632, 15.478], [4.467, 3.91, 15.081], [5.335, 7.534, 23.397], [1.834, 2.284, 23.399], [0.083, 8.83, 23.775], [6.911, 0.487, 18.248], [5.228, 7.008, 18.286], [5.317, 9.697, 18.06], [8.834, 0.808, 22.009], [1.87, 8.575, 19.696], [5.332, 8.782, 21.812], [8.615, 0.856, 15.515], [6.934, 9.981, 20.136], [5.335, 6.059, 22.007], [8.97, 4.798, 18.174], [7.082, 8.83, 23.772], [6.752, 7.736, 13.02], [7.084, 3.581, 23.773], [8.739, 7.574, 17.855], [0.081, 3.581, 23.77], [0.084, 4.949, 22.297], [8.835, 7.534, 23.4], [8.835, 6.061, 22.01], [0.258, 9.97, 20.202], [8.83, 3.577, 19.732], [3.962, 3.91, 11.848], [7.733, 9.916, 16.505], [10.16, 3.937, 10.056], [7.306, 5.612, 13.819], [3.577, 0.804, 16.069], [1.991, 7.227, 17.968], [10.102, 10.407, 12.676], [10.128, 1.275, 16.627], [8.893, 10.385, 18.626], [2.007, 8.874, 15.225], [0.038, 6.112, 18.263], [0.916, 7.717, 12.803], [9.451, 9.658, 14.645], [10.5, 6.767, 16.279], [7.089, 6.04, 18.144], [3.574, 0.417, 17.987], [7.134, 8.357, 11.014], [7.081, 10.019, 9.934], [2.472, 5.798, 14.344], [5.218, 8.75, 11.258], [3.078, 10.357, 14.379], [8.752, 8.13, 15.805], [7.054, 4.704, 20.137]]}, "run_times": ["melt and quench of 2 cells with the learned potential PET-MAD, 64 runs (167 atoms): 2,313 to 8,141 s each on 4 vCPUs (AMD EPYC, Intel Xeon).", "r²SCAN relaxation, 128 runs (167 atoms): 123 to 738 s each on 16 vCPUs (AMD EPYC, Intel Xeon).", "HSE06 single point, 4 runs (167 atoms): 659 to 696 s each on 16 vCPUs (AMD EPYC)."]}